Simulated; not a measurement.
{"formula": "Li5NbO5", "space_group": "C2/m", "property": "surface energy and band edges", "of": {"face": "(1 1 0)", "termination": "half a plane of O, with 2 Li at 0.74 Å beneath it as cut"}, "method": {"name": "r²SCAN on a slab, with HSE06 for the band edges that are marked so", "program": "dft", "known_error": "In our tests on ten faces, ionisation energies were on average 0.4 eV off in HSE06 and 0.8 in r²SCAN, and up to 1.1 and 1.7 too low (MgO), and seven faces' affinities 0.3 and 0.4 eV off on average, and up to 0.9 and 1.2; the surface energy is untested."}, "notes": ["The band edges are the crystal's own, and leave out the face's states in the gap.", "The cut leaves half of one plane on each side, and a face that ends in a whole plane can have very different values.", "The cut breaks 20.7 Li–O (2.05 to 2.36 Å) and 3.5 Nb–O (2.01 Å) bonds per nm², for the two new faces together.", "The slab is bare and stoichiometric. A learned potential (PET-OMat) chose its cut and starting positions, from which r²SCAN relaxed it, with its middle held. A reconstruction may have been missed.", "The remaining notes are on the crystal's structure and ground state.", "In a wide-gap oxide of Ti, V, Nb, Ta, Mo or W, the gap in r²SCAN is typically 0 to 15% below the measured edge of absorption, by our tests."], "caution": "Some of these results are doubtful; see the notes after them.", "structure": {"cell": {"a": 9.673, "b": 4.01, "c": 5.788, "beta": 108.77}, "sites": [["Li", "2a", 0, 0, 0], ["Li", "4i", 0.2875, 0, 0.1555], ["Li", "4i", 0.3091, 0, 0.6384], ["Nb", "2c", 0, 0, 0.5], ["O", "2d", 0, 0.5, 0.5], ["O", "4i", 0.1462, 0, 0.3263], ["O", "4i", 0.1576, 0, 0.8179]], "relaxed_in": "r²SCAN", "starting_structure": "a calculated one from the Materials Project", "slab": {"atoms": 110, "thickness_A": 18.4, "surface_cell": {"a": 6.55, "b": 8.88, "gamma": 84.0}}}, "values": {"surface_energy_J_per_m2": 0.78, "ionisation_energy_eV": 5.87, "electron_affinity_eV": 2.28, "ionisation_energy_hse06_eV": 6.62, "electron_affinity_hse06_eV": 1.99, "gap_at_face_eV": 3.43, "filled_surface_states_above_valence_top_eV": 0.16, "tensile_surface_stress_averaged_over_directions_N_per_m": 0.4, "outer_atoms_move_out_from_slab_middle_A": {"O": -0.03}}, "ground_state": {"method": "r²SCAN", "program": "dft", "energy_above_hull_meV_per_atom": 10, "magnetic_order": "none"}, "notes_on_the_results": {"notes": ["The surface energy isn't converged with thickness: a thinner slab gives 0.71 J/m².", "The remaining notes are on the crystal's structure and ground state.", "Learned potentials relaxed some other structures of this formula and put them higher, and DFT didn't calculate them, so one may still be lower."]}, "run_times": {"this_property": ["The learned potential PET-OMat, first guess at the structure, which DFT may not use (11 atoms): 15 s on 4 vCPUs (Intel Xeon).", "The learned potential PET-OMat, screening and relaxations of candidate slabs, 3 runs (at most 128 atoms): from 1.7 min (1 face) to 8.7 min (15 faces) on 16 vCPUs (AMD EPYC), summing to 12 min.", "r²SCAN relaxation in a fixed cell, 6 runs (cell with vacuum): from 17 s (44 atoms, 12 k-points, 5 steps) to 53 s (99 atoms, 6 k-points, 11 steps) on 16 vCPUs (AMD EPYC), summing to 3.2 min.", "r²SCAN single point, 8 runs (cell with vacuum): from 11 s (44 atoms, 12 k-points) to 47 s (99 atoms, 12 k-points) on 16 vCPUs (AMD EPYC), summing to 3.1 min.", "r²SCAN single point, 4 runs: from 5 s (11 atoms, 144 k-points) to 17 s (44 atoms, 6 k-points, cell with vacuum) on 4 vCPUs (AMD EPYC), summing to 50 s.", "r²SCAN single point with band energies, 3 runs (12 k-points, cell with vacuum): from 42 s (66 atoms, bands at 29 k-points) to 58 s (110 atoms, bands at 20 k-points) on 16 vCPUs (AMD EPYC), summing to 2.5 min.", "r²SCAN single point with band energies, 2 runs (11 atoms, bands at 1 k-point): 6 s (50 k-points) and 6 s (75 k-points) on 4 vCPUs (AMD EPYC).", "HSE06 single point with band energies (11 atoms, 50 k-points, bands at 5 k-points): 9 s on 16 vCPUs (AMD EPYC).", "HSE06 single point, 3 runs (cell with vacuum): from 4.0 min (44 atoms, 6 k-points) to 12 min (66 atoms, 4 k-points) on 16 vCPUs (AMD EPYC), summing to 25 min.", "Together these used 12 vCPU-hours.", "These runs were for 3 cuts of its faces together."]}}